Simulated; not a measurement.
{"formula": "CsAlVF6", "space_group": "Imma", "property": "relaxed structure and formation energy", "method": {"name": "r²SCAN+U (U = 1 eV on V)", "program": "dft", "known_error": "On oxides and halides with a U in our tests, it missed measured formation enthalpies by 0.03 eV per atom and volumes by 1% on average. Its competing phases and elements may have used any of our builds. Put on one zero, their energies agreed within 0.13 meV per atom in nine of ten, but about one magnetic run in fifty ended in another state."}, "notes": ["A learned potential took the relaxation's first steps, and DFT finished it. No distortion of lower symmetry was looked for, except any that an order of spins or orbitals brings, so the crystal may be unstable against one.", "The hull is built from a list of measured and predicted phases of these elements, in the same method. Most of those were relaxed by a learned potential and then loosely by DFT, which in a few left the potential's cell as it was.", "The energies of the metals with a U, and of O₂, F₂ and Cl₂, each have a shift that is fitted to measured formation enthalpies.", "In our tests on fluorides of Cr and Co, the method favoured the metal's higher valence by about 0.2 eV per metal atom, which bears on the energy above the hull.", "A label such as F1 counts that element's sites, in the structure's order.", "The formation energy is relative to bcc Cs, fcc Al, V's fitted energy and F₂'s fitted energy.", "Our list of phases has no other structure of this formula, so none was compared.", "In our tests on five chlorides and bromides, the gap in r²SCAN with a U was up to 1.5 eV too narrow. We have tested no fluoride, whose gap may be several eV too narrow.", "r²SCAN+U can choose the wrong magnetic order, or give one to a crystal that really has none."], "caution": "Some of these results are doubtful; see the notes after them.", "values": {"formation_energy_eV_per_atom": -3.482, "energy_above_hull_meV_per_atom": 0, "band_gap_eV": 2.57, "gap_is_direct": false, "least_direct_gap_eV": 2.61, "density_g_per_cm3": 4.04, "volume_Å3_per_atom": 14.85, "magnetic_order": "ferromagnetic", "kind_of_order_is_decided_in_this_method": false, "net_moment_μB_per_formula_unit": 3.0, "dimensions_of_bonding": 3, "is_polar": false, "nearest_neighbours_Å": {"Al–F": 1.79, "V–F": 2.06, "Cs–F": 2.99}, "neighbours": {"Cs": "12 F at 2.99 to 3.56 Å [6 more F at 3.82 to 3.88 Å]", "Al": "6 F (4 at 1.79 and 2 at 1.82 Å) [AlF₆ octahedron]", "V": "6 F (2 at 2.06 and 4 at 2.09 Å) [VF₆ octahedron, angles 85 to 95°]", "F1": "2 Al at 1.82 Å (155° apart) and 1 Cs at 3.32 Å", "F2": "2 V at 2.06 Å (128° apart) and 3 Cs (1 at 2.99 and 2 at 3.56 Å)", "F3": "1 Al at 1.79 Å, 1 V at 2.09 Å (Al–F–V 136°) and 2 Cs at 3.16 and 3.44 Å"}, "shortest_distances_of_other_pairs_Å": {"Al–Al": 3.55, "Al–V": 3.61, "V–V": 3.7}, "lowest_mixture_of_other_formulas": [{"formula": "CsAlF4", "space_group": "P-62m", "share_of_atoms": 0.667, "formation_energy_eV_per_atom": -3.667, "structure_is_from": "the Materials Project"}, {"formula": "VF2", "space_group": "P4_2/mnm", "share_of_atoms": 0.333, "formation_energy_eV_per_atom": -2.998, "structure_is_from": "the Materials Project"}], "energy_above_that_mixture_meV_per_atom": -38}, "structure": {"cell": {"a": 7.109, "b": 7.398, "c": 10.164}, "sites": [["Cs", "4e", 0, 0.25, 0.6157], ["Al", "4c", 0.25, 0.25, 0.25], ["V", "4a", 0, 0, 0], ["F", "4e", 0, 0.25, 0.2893], ["F", "4e", 0, 0.25, 0.9103], ["F", "16j", 0.2163, 0.078, 0.1278]], "relaxed_in": "r²SCAN+U (U = 1 eV on V)", "before_relaxation": {"source": "a calculated one from the Alexandria database", "space_group": "Imma", "cell": {"a": 7.219, "b": 7.536, "c": 10.343}, "sites": [["Cs", "4e", 0, 0.25, 0.6172], ["Al", "4c", 0.25, 0.25, 0.25], ["V", "4a", 0, 0, 0], ["F", "4e", 0, 0.25, 0.2886], ["F", "4e", 0, 0.25, 0.9099], ["F", "16j", 0.2168, 0.079, 0.1282]]}}, "notes_on_the_results": {"notes": ["The lowest orders that were compared lie within 1 meV per magnetic atom of each other, so in this method the crystal would order only below about 10 K, if at all, unless other pairs of spins couple more strongly.", "Through its 6 F, Al shares corners with 2 Al (Al–F–Al 155°) and 4 V. Through its 6 F, V shares corners with 4 Al and 2 V (V–F–V 128°). That count leaves out Cs.", "The relaxed crystal is itself among the listed phases, one from Alexandria.", "The magnetic order is undecided, since the lowest states are too close to rank with confidence.", "The gap depends on the order: in r²SCAN+U and on the same k-points, another state, with opposed spins and no net moment, has a gap that is 0.12 eV wider.", "Occupations of the d shells' natural orbitals, out of 1 for each spin, with U = 1 eV on V: V, majority 1.00 × 3, 0.12, 0.10 and minority 0.10, 0.09, 0.04, 0.03 × 2.", "The band gap is indirect, from the zone-boundary point k = (0, 0, 1) to Γ. Both edges of the gap belong to the majority spin. The least direct gap within one spin lies at Γ. Here k is in the reciprocal axes of the conventional cell."]}, "run_times": {"relaxation_and_ground_state": ["The learned potential PET-OMat, first guess at the structure, which DFT may not use (18 atoms): 14 s on 4 vCPUs (Intel Xeon).", "r²SCAN+U single point, 7 runs (18 atoms): from 9 s (45 k-points, light settings) to 29 s (45 k-points, spin-polarised) on 4 vCPUs (Intel Xeon), summing to 1.9 min.", "r²SCAN+U single point, 11 runs (spin-polarised): from 7 s (36 atoms, 24 k-points, light settings) to 35 s (36 atoms, 108 k-points) on 16 vCPUs, summing to 3.1 min.", "r²SCAN+U relaxation (18 atoms, 45 k-points, spin-polarised, 6 steps): 11 s on 16 vCPUs (AMD EPYC).", "r²SCAN+U single point with band energies, 2 runs (18 atoms, 6×6×6 k-mesh, spin-polarised): 16 s (bands at 55 k-points) and 27 s (bands at 14 k-points) on 16 vCPUs.", "Together these used 72 vCPU-minutes."]}}